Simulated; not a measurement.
{"formula": "Y2AsTe", "space_group": "P6_3/mmc", "property": "optical response and colour of a metal", "method": {"name": "r²SCAN+rVV10", "program": "dft", "known_error": "In our tests on 21 metals, its reflectance near 633 nm missed the measured one by 4 percentage points in the median, but by 19 to 28 in copper, TiN and AuAl₂, and in an earlier test by 38 in VN."}, "notes": ["The spectrum is that of independent particles, without local fields or spin–orbit coupling. The free electrons' damping isn't calculated, but taken as 0.1 eV. The transitions between bands are smeared by 0.1 eV, and their lifetimes, which would smooth peaks and dips, are left out.", "A reflectance is a flat surface's at normal incidence, and the colour is that of its mirror reflection in daylight. They and ε are means over polarisations. The film is free-standing and has that mean ε, and the sunlight is AM1.5G. The sphere is far smaller than the wavelength, and a value for a range is a mean over photon energy. The dip is the lowest clear local minimum from 390 to 750 nm, and its place is only rough.", "The lowest plasmon is taken as the first energy at which ε₁ rises through zero with an ε₂ under 2, or under 5 if that zero is sharp. The strongest peak of energy loss can lie far higher. Over 8 eV ε₁ often grazes zero, so the plasmon can be many eV wide, and another zero could have counted. Its energy hasn't been tested against measurement."], "caution": "The crystal's structure or ground state is in some doubt; see the notes after the results.", "values": {"unscreened_plasma_energy_of_free_electrons_eV": 3.48, "least_unscreened_plasma_energy_over_polarisations_eV": 1.31, "polarisation_of_plasmon_and_onset": "across c", "lowest_plasmon_eV": 16.04, "interband_onset_eV": null, "reflectance_percent": {"450 nm": 28, "550 nm": 32, "633 nm": 34, "650 nm": 34}, "permittivity_at_633_nm": {"ε1": 5.5, "ε2": 9.6}, "dip_in_reflectance": {"wavelength_nm": 440, "reflectance_percent": 28}, "interband_ε2": {"0.5 eV": 0.07, "0.75 eV": 0.47, "1 eV": 3.0, "1.25 eV": 5.4, "1.5 eV": 6.5, "2 eV": 9.0, "3 eV": 7.4, "5 eV": 9.7}, "colour_CIELAB": {"L*": 64, "a*": 1, "b*": 4, "C*": 5}, "sunlight_absorbed_by_an_opaque_piece_percent": 62, "daylight_through_a_10_nm_film_percent": 46, "width_of_hyperbolic_range_eV": 0.61, "absorption_of_a_small_sphere_in_water_um2_per_um3": {"400 to 700 nm": 13, "700 to 1350 nm": 11}, "mean_interband_ε2_from_800_to_2500_nm": 3.1}, "structure": {"cell": {"a": 4.166, "c": 14.221}, "sites": [["Y", "4f", "1/3", "2/3", 0.6081], ["As", "2a", 0, 0, 0], ["Te", "2c", "1/3", "2/3", 0.25]], "relaxed_in": "r²SCAN+rVV10", "starting_structure": "a guess, made by putting other elements into another crystal's structure, and relaxing or resizing it with learned potentials"}, "ground_state": {"method": "r²SCAN+rVV10", "program": "dft", "energy_above_hull_meV_per_atom": 0, "magnetic_order": "none"}, "notes_on_the_results": {"notes": ["The free electrons' plasma energy is 3.48 eV (4.2 across c and 1.3 along c). The plasmon is given for light polarised across c, where the crystal conducts best. That polarisation's ε₁ first rises through zero at 1.29 eV, but with an ε₂ of 5.2 that is too damped to count as a plasmon. The lowest zero that is sharp, or has little loss, is the plasmon at 16.04 eV.", "Up to 8 eV, the mean ε₂ of the transitions between bands has local peaks of 10 at 1.8 eV and 10 at 4.7 eV. For light polarised across c, the ε₂ of the transitions between bands is already over 1 at 0.3 eV, the lowest energy that is looked at, so no onset is given. But it falls under 1 higher up. Counting only energies below 5 eV, it stays there longest from 0.35 eV, and that stretch ends at 0.84 eV. A clear window, in which it stays under 1 just above the plasmon, is looked for only where the plasmon lies under 5 eV.", "At 633 nm, by axis, ε is 6.4 + 5.8i across c and 3.6 + 17i along c. Depending on the polarisation, it reflects 28% across c and 48% along c, a contrast of 20 points.", "Between 0.5 and 5 eV, a small sphere of it in water absorbs with its most prominent peak at 1.01 eV, where its cross-section for each volume is 16 μm² per μm³ and ε is −3.9 + 4.5i for the polarisation that absorbs most. By 5 eV that cross-section has risen further, to 40. The sphere's plasmon needs ε₁ near −3.5 and a small ε₂.", "From 0.38 eV to 0.99 eV the crystal is hyperbolic: ε₁ is negative for one polarisation and positive for another, and in both larger in size than ε₂. The loss matters least at 0.64 eV, where ε is −30 + 6.5i across c and 13 + 0.74i along c. Its lower end is set by the positive ε₁, and just beyond it ε is 3.3 + 4.1i along c. Its upper end is set by the negative ε₁, and just beyond it ε is −4.2 + 4.5i across c.", "The remaining notes are on the crystal's structure and ground state.", "Learned potentials relaxed some other structures of this formula and put them higher, and DFT didn't calculate them, so one may still be lower."]}, "run_times": {"this_property": ["r²SCAN+rVV10 single point with independent-particle optics (8 atoms, 363 k-points, 79 empty bands): 22 min on 4 vCPUs (AMD EPYC)."]}}